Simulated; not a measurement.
{"formula": "KLiZn2O3", "space_group": "P4_2/mnm", "property": "orbital make-up of the electronic states", "method": {"name": "r²SCAN, with Löwdin's projections of the states", "program": "our DFT code", "known_error": "In our tests on 61 crystals, our DFT code and VASP agreed within 0.05 eV on a centre and 1 point on a share nine times in ten, but another choice of orbitals often changes a share by 10 to 60% of itself, and typically moves a centre by 0.1 eV, or by 0.3 for an early metal's d and 0.7 for a metal's p."}, "notes": ["Our DFT code projects the states on free atoms' orbitals, made orthogonal by Löwdin's method, and our own script averages over energy, so counts and shares are approximate.", "A shell's centre is the mean energy of the middle 80% of its filled states, over all its element's atoms, and its marks are the means around their 10% and 90% points. Its count includes its share of the bonds, so a formally empty shell has one too.", "What a shell has below the lowest energy that is counted, as in the 2s bands of N, O and F, is left out, so its count can be short.", "In our tests against measurement (in arXiv:1505.05245 and arXiv:2007.11150), r²SCAN put the d states of Zn and Cd 1.6 to 3.2 eV too high.", "Energies are from the valence-band top, and states are counted down to −12 eV, or −17 for K 3p and Zn 3d. A shell may have gaps between its marks, so its centre is a mean and needn't be a level. Weight in a distant band can pull a mark far out, and the centre too.", "The shares of the highest filled and the lowest empty state are means over any states that are degenerate with them. Those within 0.3 eV can differ, since a flatter band nearby can outweigh that state.", "The remaining notes are on the crystal's structure and ground state.", "The gap of an oxide of Zn, Cd, In or tetravalent Sn in r²SCAN is often half the real one."], "caution": "Some of these results are doubtful; see the notes after them.", "values": {"filled_shells": {"K 3p": {"electrons_per_atom": 6.0, "centre_eV": -12.81, "lower_mark_eV": -13.1, "upper_mark_eV": -12.5}, "Zn 3d": {"electrons_per_atom": 9.9, "centre_eV": -4.66, "lower_mark_eV": -5.6, "upper_mark_eV": -2.3}, "O 2p": {"electrons_per_atom": 5.4, "centre_eV": -2.15, "lower_mark_eV": -5.3, "upper_mark_eV": -0.4}}, "shares_within_0.3_eV_of_the_valence_band_top_percent": {"O 2p": 81, "Zn 3d": 17, "the rest": 2}, "shares_within_0.3_eV_of_the_conduction_band_bottom_percent": {"O 2p": 11, "Zn 3d": 1, "the rest": 88}, "shares_of_the_highest_filled_state_percent": {"O 2p": 81, "Zn 3d": 17, "the rest": 2}, "shares_of_the_lowest_empty_state_percent": {"O 2p": 7, "the rest": 93}}, "structure": {"cell": {"a": 10.176, "c": 3.368}, "sites": [["K", "4f", 0.1079, 0.1079, 0], ["Li", "4g", 0.1988, 0.8012, 0], ["Zn", "8i", 0.1745, 0.4277, 0], ["O", "4f", 0.3654, 0.3654, 0], ["O", "8i", 0.1583, 0.6163, 0]], "relaxed_in": "r²SCAN", "starting_structure": "a guess, made by putting other elements into another crystal's structure, and relaxing or resizing it with learned potentials"}, "ground_state": {"method": "r²SCAN", "program": "our DFT code", "energy_above_hull_meV_per_atom": 0, "magnetic_order": "none"}, "notes_on_the_results": {"notes": ["The highest energy at which K 3p holds most of the states is −12.44 eV, and the next band begins 6.60 eV above that.", "The rest of the states lies in shells that aren't named, such as most elements' outer s, or in no orbital, as between the atoms. At the conduction-band bottom it is so large that the named shells are a poor description. Most metals' empty p shells aren't projected on, so their neighbours' counts and shares take in part of that weight."]}, "run_times": {"this_property": ["Our DFT code, r²SCAN single point with density of states (28 atoms, 72 k-points, 612-point k-mesh for the density of states): 42 s on 16 vCPUs (Intel Xeon)."]}}